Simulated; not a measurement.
{"formula": "RbAsF6", "space_group": "R-3", "property": "refractive index and optical absorption", "method": {"name": "r²SCAN by independent particles, moved to HSE06's gap, without excitons, local fields, phonons or spin–orbit coupling", "program": "dft", "known_error": "In our tests on 54 crystals with direct gaps over 1.2 eV, it missed the refractive index measured below the gap by 3% on average, while Abbe numbers were about a quarter too high, and absorption near the edge was often only half the measured."}, "notes": ["The onsets rest on HSE06's gap, which is too narrow in such halides, and leave out excitons, which lower a real edge and so take back part of that error. In our tests on five, that gap lay from 1.5 eV under the measured edge of absorption to 0.3 above it.", "The remaining notes are on the crystal's structure and ground state.", "The gap of a halide in r²SCAN is typically 25 to 35% too narrow, by our tests."], "values": {"refractive_index_at_long_wavelengths": 1.41, "electronic_permittivity": 2.0, "refractive_index_at_589_nm": 1.42, "birefringence_at_long_wavelengths": 0.007, "birefringence_at_589_nm": 0.007, "abbe_number": 110, "onset_of_direct_absorption_at_1_per_μm_eV": 8.76, "onset_above_band_gap_eV": 0.51, "onset_of_direct_absorption_at_10_per_μm_eV": 9.09, "direct_absorption_at_589_nm_per_μm": 0, "efficiency_of_an_ideal_solar_cell_0.5_μm_thick_by_direct_absorption_percent": 0.0}, "structure": {"cell": {"a": 7.459, "c": 7.481}, "sites": [["Rb", "3a", 0, 0, 0], ["As", "3b", 0, 0, 0.5], ["F", "18f", 0.0612, 0.2126, 0.6357]], "relaxed_in": "r²SCAN", "starting_structure": "a calculated one from the Materials Project"}, "ground_state": {"method": "r²SCAN", "program": "dft", "energy_above_hull_meV_per_atom": 0, "magnetic_order": "none"}, "notes_on_the_results": {"notes": ["Every transition is moved up by 1.60 eV, which makes the least direct gap 8.25 eV, as in HSE06. That is also its band gap.", "The transition across r²SCAN's least direct gap, at Γ, is forbidden or nearly so: its Kane energy 2|p|²/m is under 0.01 eV. The first transition at that point whose mean Kane energy is 1 eV or more lies 0.53 eV higher.", "Direct absorption that is under 1 per μm, but can still matter in a thick piece, begins at the least direct gap of 8.25 eV.", "Some polarisation reaches 1 per μm at 8.73 eV, and at 9.00 eV all of them do, a spread of 0.27 eV. By axis, it is first reached at 8.73 eV across c and 9.00 eV along c.", "Up to 15 eV, the mean ε₂, smoothed, has peaks of 1.4 at 9.9 eV and 4.4 at 13.4 eV."]}, "run_times": {"this_property": ["HSE06 single point with band energies (8 atoms, 54 k-points, bands at 2 k-points): 10 s on 16 vCPUs (AMD EPYC).", "r²SCAN single point with independent-particle optics, 2 runs (8 atoms, 160 k-points): 8 s (1 k-point for the optics, 20 empty bands) and 6.4 min (30 empty bands) on 4 vCPUs (AMD EPYC).", "Together these used 29 vCPU-minutes."]}}